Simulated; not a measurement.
{"material": "Al₀.₅Ga₀.₅As₀.₅P₀.₅/Ge on GaAs(110)", "family": "junctions between semiconductors of different families", "design": {"substrate": "GaAs", "face": "110", "first": "Al0.5Ga0.5As0.5P0.5", "second": "Ge"}, "junction": "Al₀.₅Ga₀.₅As₀.₅P₀.₅/Ge on GaAs(110)", "substrate": "GaAs", "face": "110", "method": "VASP. Each layer is strained to the substrate's lattice and relaxed in r²SCAN+rVV10. Its band edges are HSE06's, plus the shift that spin–orbit coupling gives the valence edge in r²SCAN. A superlattice of the two, relaxed in r²SCAN, lines them up. An alloy's conduction edge is the centre of its lowest unfolded valley. Its valence edge comes from the centre of its cell's three top levels, split again by the standard three-band formula, with its parents' calculated splitting under this strain and the cell's own strength of spin–orbit coupling.", "check_against_measurements": {"summary": "Against 14 measured junctions between families, the barrier for holes missed by 0.38 eV on average and by up to 0.75. Ten have germanium or its tin alloy as one side, six of them from one laboratory, and all ten steps came out too large in size. Only two join a III–V to a II–VI, and both came out about 0.2 eV too small. The other two, with silicon and copper chloride, came out 0.6 eV too small, and silicon-rich layers were left out of these rules after that was seen. Ten were measured on (001), where the offset depends on the interface's make-up, and all were calculated on (110). Barriers for electrons missed by 0.34 on average, their changes were no better than predicting none, and the gaps weren't scored.", "properties": {"barrier for holes": {"bar": "missed, with values 0.38 eV off on average against a bar of 0.34, though its error in a change is 0.17 where predicting no change has 0.49", "least_change_taken_as_resolved": "0.65 eV"}}, "failed": {"barrier for electrons": "an error in a change of 0.34 eV, against a bar of 0.17 and 0.33 for predicting no change"}}, "limits": "The atoms are at rest and the interfaces abrupt. Each layer is taken as coherent and uniform, whether or not it could be grown so. This method's gaps are mostly too small, by up to about 0.3 eV in cubic III–V compounds, 0.5 in cubic II–VI ones and 0.9 in ZnO, so it can close a narrow gap that is really open. Real interfaces between families mix and dope each other, which is left out. Against the centre of the top levels in cells of 256 atoms, in r²SCAN without spin–orbit coupling, an alloy's valence edge was mostly within 0.04 eV, but up to 0.12 too low in alloys of very unlike anions, whose highest, partly localised level lay up to 0.18 above it. The small cell also mixes the valleys, so the conduction edge can lie 0.3 eV above the cell's lowest level, and is then uncertain by about 0.1.", "definition": "A barrier is the step in energy that a carrier meets in passing from the first layer into the second, as the mean of the superlattice's two interfaces. For electrons it is the second layer's conduction edge less the first's, and for holes the first layer's valence edge less the second's.", "barriers_eV": {"HSE06": {"electrons": -0.204, "holes": -1.004}, "HSE06 with spin–orbit coupling": {"electrons": -0.204, "holes": -1.068}}, "alignment_as_calculated": "of type I, with both carriers in the second layer, though its smaller barrier is near enough to zero for the method's error to change the type", "first_layer": {"material": "Al0.5Ga0.5As0.5P0.5", "cell": "one special quasirandom structure of 32 atoms", "unstrained_a_by_Vegards_law_A": 5.554, "mean_strain_in_plane_percent": 1.75, "strain_along_growth_axis_percent": -0.94, "mean_tensile_stress_in_plane_GPa": 3.1, "mean_bond_lengths_A": {"Al–As": 2.46, "Al–P": 2.392, "Ga–As": 2.461, "Ga–P": 2.393}, "band_gap_eV": {"HSE06": 2.014, "HSE06 with spin–orbit coupling": 1.983}, "HSE06_valleys_above_conduction_edge_eV": {"X": [0.0, 0.0, 0.01], "Δ": [0.08, 0.08, 0.1], "L": [0.22, 0.25, 0.46, 0.45], "Γ": [0.32]}, "splitting_of_top_two_valence_bands_from_its_parents_under_this_strain_eV": 0.158, "small_cells_own_highest_level_above_the_valence_edge_eV": 0.016, "structure_before_relaxing": {"cell_A": [[7.992, 0.0, 0.0], [0.0, 11.302, 0.0], [0.0, 0.0, 7.773]], "symbols": ["Al", "As", "Al", "P", "Ga", "As", "Ga", "P", "Al", "As", "Ga", "P", "Al", "P", "Ga", "As", "Ga", "As", "Al", "P", "Ga", "P", "Al", "As", "Al", "P", "Al", "As", "Ga", "P", "Ga", "As"], "positions_A": [[0.0, 0.0, 0.972], [0.0, 1.413, 2.915], [1.998, 2.826, 2.915], [1.998, 4.238, 0.972], [0.0, 0.0, 4.858], [0.0, 1.413, 6.802], [1.998, 2.826, 6.802], [1.998, 4.238, 4.858], [0.0, 5.651, 0.972], [0.0, 7.064, 2.915], [1.998, 8.476, 2.915], [1.998, 9.889, 0.972], [0.0, 5.651, 4.858], [0.0, 7.064, 6.802], [1.998, 8.476, 6.802], [1.998, 9.889, 4.858], [3.996, 0.0, 0.972], [3.996, 1.413, 2.915], [5.994, 2.826, 2.915], [5.994, 4.238, 0.972], [3.996, 0.0, 4.858], [3.996, 1.413, 6.802], [5.994, 2.826, 6.802], [5.994, 4.238, 4.858], [3.996, 5.651, 0.972], [3.996, 7.064, 2.915], [5.994, 8.476, 2.915], [5.994, 9.889, 0.972], [3.996, 5.651, 4.858], [3.996, 7.064, 6.802], [5.994, 8.476, 6.802], [5.994, 9.889, 4.858]]}, "structure_after_relaxing": {"cell_A": [[7.992, 0.0, 0.0], [0.0, 11.302, 0.0], [0.0, 0.0, 7.78]], "symbols": ["Al", "As", "Al", "P", "Ga", "As", "Ga", "P", "Al", "As", "Ga", "P", "Al", "P", "Ga", "As", "Ga", "As", "Al", "P", "Ga", "P", "Al", "As", "Al", "P", "Al", "As", "Ga", "P", "Ga", "As"], "positions_A": [[0.054, -0.062, 0.97], [0.016, 1.447, 2.897], [2.002, 2.907, 2.916], [2.011, 4.272, 0.957], [0.002, -0.007, 4.865], [0.013, 1.446, 6.827], [2.05, 2.858, 6.808], [2.012, 4.27, 4.878], [0.005, 5.602, 0.923], [0.016, 7.051, 2.906], [2.052, 8.464, 2.871], [2.014, 9.868, 0.957], [0.052, 5.647, 4.915], [0.015, 7.053, 6.824], [2.003, 8.421, 6.853], [2.013, 9.877, 4.876], [3.942, -0.015, 0.924], [3.981, 1.445, 2.903], [5.991, 2.863, 2.868], [5.979, 4.277, 0.956], [3.993, 0.036, 4.915], [3.982, 1.442, 6.826], [5.942, 2.821, 6.856], [5.98, 4.273, 4.877], [3.989, 5.641, 0.967], [3.98, 7.045, 2.903], [5.94, 8.413, 2.916], [5.979, 9.877, 0.963], [3.944, 5.687, 4.868], [3.983, 7.05, 6.821], [5.99, 8.383, 6.809], [5.978, 9.877, 4.872]]}}, "second_layer": {"material": "Ge", "cell": "four atoms", "unstrained_a_by_Vegards_law_A": 5.65, "mean_strain_in_plane_percent": 0.02, "strain_along_growth_axis_percent": 0.04, "mean_tensile_stress_in_plane_GPa": -0.0, "mean_bond_lengths_A": {"Ge–Ge": 2.447}, "band_gap_eV": {"HSE06": 0.806, "HSE06 with spin–orbit coupling": 0.711}, "HSE06_valleys_above_conduction_edge_eV": {"L": [0.0, 0.0, -0.0, -0.0], "Γ": [0.08], "Δ": [0.24, 0.24, 0.24], "X": [0.44, 0.44, 0.44]}, "r2SCAN_splitting_of_top_two_valence_bands_eV": 0.002, "structure_before_relaxing": {"cell_A": [[3.996, 0.0, 0.0], [0.0, 5.651, 0.0], [0.0, 0.0, 3.995]], "symbols": ["Ge", "Ge", "Ge", "Ge"], "positions_A": [[0.0, 0.0, 0.999], [0.0, 1.413, 2.996], [1.998, 2.826, 2.996], [1.998, 4.238, 0.999]]}, "structure_after_relaxing": {"cell_A": [[3.996, 0.0, 0.0], [0.0, 5.651, 0.0], [0.0, 0.0, 3.997]], "symbols": ["Ge", "Ge", "Ge", "Ge"], "positions_A": [[0.0, 0.0, 0.999], [-0.0, 1.413, 2.998], [1.998, 2.826, 2.998], [1.998, 4.238, 0.999]]}}, "superlattice_before_relaxing": {"cell_A": [[7.992, 0.0, 0.0], [0.0, 11.302, 0.0], [0.0, 0.0, 31.548]], "symbols": ["Al", "As", "Al", "P", "Ga", "As", "Ga", "P", "Al", "As", "Ga", "P", "Al", "P", "Ga", "As", "Ga", "As", "Al", "P", "Ga", "P", "Al", "As", "Al", "P", "Al", "As", "Ga", "P", "Ga", "As", "Al", "As", "Al", "P", "Ga", "As", "Ga", "P", "Al", "As", "Ga", "P", "Al", "P", "Ga", "As", "Ga", "As", "Al", "P", "Ga", "P", "Al", "As", "Al", "P", "Al", "As", "Ga", "P", "Ga", "As", "Ge", "Ge", "Ge", "Ge", "Ge", "Ge", "Ge", "Ge", "Ge", "Ge", "Ge", "Ge", "Ge", "Ge", "Ge", "Ge", "Ge", "Ge", "Ge", "Ge", "Ge", "Ge", "Ge", "Ge", "Ge", "Ge", "Ge", "Ge", "Ge", "Ge", "Ge", "Ge", "Ge", "Ge", "Ge", "Ge", "Ge", "Ge", "Ge", "Ge", "Ge", "Ge", "Ge", "Ge", "Ge", "Ge", "Ge", "Ge", "Ge", "Ge", "Ge", "Ge", "Ge", "Ge", "Ge", "Ge", "Ge", "Ge", "Ge", "Ge", "Ge", "Ge", "Ge", "Ge"], "positions_A": [[0.054, 11.24, 0.97], [0.016, 1.447, 2.897], [2.002, 2.907, 2.916], [2.011, 4.272, 0.957], [0.002, 11.295, 4.865], [0.013, 1.446, 6.827], [2.05, 2.858, 6.808], [2.012, 4.27, 4.878], [0.005, 5.602, 0.923], [0.016, 7.051, 2.906], [2.052, 8.464, 2.871], [2.014, 9.868, 0.957], [0.052, 5.647, 4.915], [0.015, 7.053, 6.824], [2.003, 8.421, 6.853], [2.013, 9.877, 4.876], [3.942, 11.287, 0.924], [3.981, 1.445, 2.903], [5.991, 2.863, 2.868], [5.979, 4.277, 0.956], [3.993, 0.036, 4.915], [3.982, 1.442, 6.826], [5.942, 2.821, 6.856], [5.98, 4.273, 4.877], [3.989, 5.641, 0.967], [3.98, 7.045, 2.903], [5.94, 8.413, 2.916], [5.979, 9.877, 0.963], [3.944, 5.687, 4.868], [3.983, 7.05, 6.821], [5.99, 8.383, 6.809], [5.978, 9.877, 4.872], [0.054, 11.24, 8.75], [0.016, 1.447, 10.677], [2.002, 2.907, 10.697], [2.011, 4.272, 8.737], [0.002, 11.295, 12.646], [0.013, 1.446, 14.608], [2.05, 2.858, 14.588], [2.012, 4.27, 12.659], [0.005, 5.602, 8.704], [0.016, 7.051, 10.686], [2.052, 8.464, 10.652], [2.014, 9.868, 8.738], [0.052, 5.647, 12.696], [0.015, 7.053, 14.604], [2.003, 8.421, 14.633], [2.013, 9.877, 12.657], [3.942, 11.287, 8.704], [3.981, 1.445, 10.683], [5.991, 2.863, 10.648], [5.979, 4.277, 8.737], [3.993, 0.036, 12.695], [3.982, 1.442, 14.606], [5.942, 2.821, 14.636], [5.98, 4.273, 12.657], [3.989, 5.641, 8.747], [3.98, 7.045, 10.683], [5.94, 8.413, 10.696], [5.979, 9.877, 8.743], [3.944, 5.687, 12.649], [3.983, 7.05, 14.602], [5.99, 8.383, 14.589], [5.978, 9.877, 12.652], [0.0, 0.0, 16.56], [0.0, 1.413, 18.558], [1.998, 2.826, 18.558], [1.998, 4.238, 16.56], [0.0, 0.0, 20.557], [0.0, 1.413, 22.555], [1.998, 2.826, 22.555], [1.998, 4.238, 20.557], [0.0, 0.0, 24.554], [0.0, 1.413, 26.552], [1.998, 2.826, 26.552], [1.998, 4.238, 24.554], [0.0, 0.0, 28.551], [0.0, 1.413, 30.549], [1.998, 2.826, 30.549], [1.998, 4.238, 28.551], [0.0, 5.651, 16.56], [0.0, 7.064, 18.558], [1.998, 8.477, 18.558], [1.998, 9.889, 16.56], [0.0, 5.651, 20.557], [0.0, 7.064, 22.555], [1.998, 8.477, 22.555], [1.998, 9.889, 20.557], [0.0, 5.651, 24.554], [0.0, 7.064, 26.552], [1.998, 8.477, 26.552], [1.998, 9.889, 24.554], [0.0, 5.651, 28.551], [0.0, 7.064, 30.549], [1.998, 8.477, 30.549], [1.998, 9.889, 28.551], [3.996, 0.0, 16.56], [3.996, 1.413, 18.558], [5.994, 2.826, 18.558], [5.994, 4.238, 16.56], [3.996, 0.0, 20.557], [3.996, 1.413, 22.555], [5.994, 2.826, 22.555], [5.994, 4.238, 20.557], [3.996, 0.0, 24.554], [3.996, 1.413, 26.552], [5.994, 2.826, 26.552], [5.994, 4.238, 24.554], [3.996, 0.0, 28.551], [3.996, 1.413, 30.549], [5.994, 2.826, 30.549], [5.994, 4.238, 28.551], [3.996, 5.651, 16.56], [3.996, 7.064, 18.558], [5.994, 8.477, 18.558], [5.994, 9.889, 16.56], [3.996, 5.651, 20.557], [3.996, 7.064, 22.555], [5.994, 8.477, 22.555], [5.994, 9.889, 20.557], [3.996, 5.651, 24.554], [3.996, 7.064, 26.552], [5.994, 8.477, 26.552], [5.994, 9.889, 24.554], [3.996, 5.651, 28.551], [3.996, 7.064, 30.549], [5.994, 8.477, 30.549], [5.994, 9.889, 28.551]]}, "superlattice_after_relaxing": {"cell_A": [[7.992, 0.0, 0.0], [0.0, 11.302, 0.0], [0.0, 0.0, 31.548]], "symbols": ["Al", "As", "Al", "P", "Ga", "As", "Ga", "P", "Al", "As", "Ga", "P", "Al", "P", "Ga", "As", "Ga", "As", "Al", "P", "Ga", "P", "Al", "As", "Al", "P", "Al", "As", "Ga", "P", "Ga", "As", "Al", "As", "Al", "P", "Ga", "As", "Ga", "P", "Al", "As", "Ga", "P", "Al", "P", "Ga", "As", "Ga", "As", "Al", "P", "Ga", "P", "Al", "As", "Al", "P", "Al", "As", "Ga", "P", "Ga", "As", "Ge", "Ge", "Ge", "Ge", "Ge", "Ge", "Ge", "Ge", "Ge", "Ge", "Ge", "Ge", "Ge", "Ge", "Ge", "Ge", "Ge", "Ge", "Ge", "Ge", "Ge", "Ge", "Ge", "Ge", "Ge", "Ge", "Ge", "Ge", "Ge", "Ge", "Ge", "Ge", "Ge", "Ge", "Ge", "Ge", "Ge", "Ge", "Ge", "Ge", "Ge", "Ge", "Ge", "Ge", "Ge", "Ge", "Ge", "Ge", "Ge", "Ge", "Ge", "Ge", "Ge", "Ge", "Ge", "Ge", "Ge", "Ge", "Ge", "Ge", "Ge", "Ge", "Ge", "Ge"], "positions_A": [[0.055, 11.196, 0.968], [0.017, 1.363, 2.919], [2.002, 2.811, 2.935], [2.004, 4.197, 0.988], [0.002, 11.208, 4.878], [0.012, 1.364, 6.836], [2.049, 2.775, 6.809], [2.011, 4.19, 4.884], [0.003, 5.528, 0.959], [0.015, 6.965, 2.941], [2.051, 8.37, 2.863], [2.013, 9.815, 0.968], [0.051, 5.562, 4.94], [0.014, 6.972, 6.841], [2.003, 8.34, 6.844], [2.014, 9.795, 4.866], [3.941, 11.236, 0.935], [3.98, 1.359, 2.934], [5.991, 2.761, 2.872], [5.988, 4.195, 0.973], [3.993, -0.046, 4.933], [3.983, 1.362, 6.84], [5.943, 2.74, 6.847], [5.981, 4.191, 4.869], [3.993, 5.56, 1.003], [3.979, 6.953, 2.937], [5.941, 8.314, 2.912], [5.98, 9.829, 0.985], [3.944, 5.604, 4.896], [3.983, 6.972, 6.839], [5.991, 8.302, 6.807], [5.976, 9.793, 4.862], [0.053, 11.161, 8.758], [0.017, 1.368, 10.687], [2.002, 2.828, 10.682], [2.011, 4.193, 8.73], [0.003, 11.185, 12.64], [0.012, 1.387, 14.568], [2.054, 2.804, 14.572], [2.012, 4.191, 12.63], [0.005, 5.521, 8.717], [0.015, 6.971, 10.7], [2.052, 8.379, 10.633], [2.012, 9.79, 8.725], [0.05, 5.556, 12.705], [0.007, 7.005, 14.595], [1.998, 8.37, 14.636], [2.015, 9.783, 12.629], [3.942, 11.207, 8.715], [3.981, 1.367, 10.692], [5.992, 2.781, 10.628], [5.98, 4.196, 8.723], [3.991, -0.065, 12.691], [3.982, 1.371, 14.583], [5.937, 2.744, 14.584], [5.98, 4.197, 12.619], [3.99, 5.558, 8.754], [3.981, 6.965, 10.684], [5.941, 8.33, 10.689], [5.98, 9.798, 8.74], [3.945, 5.603, 12.649], [3.988, 7.011, 14.58], [5.993, 8.36, 14.634], [5.976, 9.788, 12.641], [0.002, 0.014, 16.596], [-0.003, 1.507, 18.545], [1.998, 2.924, 18.549], [2.007, 4.281, 16.515], [-0.0, 0.095, 20.549], [0.0, 1.504, 22.549], [1.998, 2.917, 22.561], [1.997, 4.323, 20.556], [0.0, 0.089, 24.543], [-0.001, 1.502, 26.538], [1.998, 2.913, 26.567], [1.999, 4.328, 24.564], [0.0, 0.116, 28.544], [0.01, 1.439, 30.6], [1.995, 2.88, 30.547], [1.998, 4.339, 28.566], [-0.003, 5.69, 16.56], [0.0, 7.162, 18.532], [2.001, 8.578, 18.576], [2.003, 9.907, 16.531], [-0.0, 5.74, 20.533], [0.001, 7.15, 22.537], [1.998, 8.565, 22.566], [1.997, 9.982, 20.572], [0.0, 5.742, 24.539], [-0.001, 7.153, 26.536], [1.997, 8.568, 26.572], [1.998, 9.976, 24.566], [0.003, 5.756, 28.536], [0.005, 7.077, 30.585], [2.0, 8.511, 30.534], [1.994, 9.993, 28.573], [3.992, 0.043, 16.551], [3.999, 1.51, 18.529], [5.994, 2.935, 18.56], [5.986, 4.27, 16.514], [3.996, 0.092, 20.535], [3.996, 1.503, 22.539], [5.994, 2.917, 22.568], [5.994, 4.323, 20.568], [3.996, 0.089, 24.538], [3.997, 1.501, 26.537], [5.993, 2.917, 26.571], [5.993, 4.329, 24.568], [3.996, 0.103, 28.539], [3.986, 1.451, 30.577], [5.996, 2.863, 30.551], [5.994, 4.336, 28.576], [4.0, 5.706, 16.559], [3.996, 7.165, 18.538], [5.991, 8.582, 18.571], [5.988, 9.905, 16.523], [3.996, 5.736, 20.534], [3.995, 7.15, 22.539], [5.993, 8.564, 22.559], [5.995, 9.981, 20.569], [3.995, 5.744, 24.545], [3.997, 7.154, 26.545], [5.994, 8.571, 26.557], [5.994, 9.977, 24.555], [3.993, 5.754, 28.548], [3.992, 7.078, 30.598], [5.993, 8.482, 30.487], [5.998, 9.99, 28.555]]}, "run_times": ["r²SCAN+rVV10 relaxation of a strained layer in VASP, 2 runs (4 to 32 atoms): 121 to 1,220 s each on 16 vCPUs (AMD EPYC).", "r²SCAN and HSE06 levels of a strained layer in VASP, 2 runs (4 to 32 atoms): 413 to 802 s each on 16 vCPUs (AMD EPYC).", "r²SCAN levels of a strained layer, without and with spin–orbit coupling, in VASP, 2 runs (4 to 32 atoms): 45 to 413 s each on 16 vCPUs (AMD EPYC).", "r²SCAN relaxation of the superlattice in VASP (128 atoms): 965 s on 60 vCPUs (AMD EPYC)."]}